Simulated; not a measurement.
{"formula": "MgNiFe4O8", "space_group": "R3m", "property": "electronic permittivity and Born charges", "method": {"name": "HSE06 perturbation theory, with the ions held, on the structure from r²SCAN+U (U = 2.4 eV on Ni and 2.5 eV on Fe), in its magnetic order", "program": "dft", "known_error": "In our tests of HSE06 on 15 magnetic insulators, beside four in which it gave no value or didn't finish, the electronic permittivity was typically 6% from the measured one, and no crystal's mean error was much over 10%, except in two compounds of Eu, whose values were 20 and 51% too high."}, "notes": ["The indices and the reflectance, at normal incidence, hold well below the gap and above the vibrations, and the polarisability is by Clausius and Mossotti's relation. A single permittivity is a mean over directions, and the single index and the reflectance follow from the mean electronic permittivity. The principal indices are listed lowest first, and the birefringence is their spread.", "Tensors have x along a and y in the plane of a and b, and a Born tensor is that of the atom at its site's listed position, with a row for each direction of the field. An element's sites are numbered in the structure's order.", "The structure's stability wasn't tested in HSE06.", "The remaining notes are on the crystal's structure and ground state.", "In our tests on oxides, the gap in r²SCAN with a U missed measured ones by 0.5 eV on average, and was about as often too wide as too narrow.", "r²SCAN+U can choose the wrong magnetic order, or give one to a crystal that really has none."], "caution": "The crystal's structure or ground state is in some doubt; see the notes after the results.", "structure": {"cell": {"a": 5.962, "c": 14.508}, "sites": [["Mg", "3a", 0, 0, 0], ["Ni", "3a", 0, 0, 0.376], ["Fe", "3a", 0, 0, 0.7546], ["Fe", "9b", 0.1641, 0.8359, 0.2114], ["O", "3a", 0, 0, 0.1354], ["O", "3a", 0, 0, 0.6218], ["O", "9b", 0.1596, 0.8404, 0.4646], ["O", "9b", 0.178, 0.822, 0.9545]], "relaxed_in": "r²SCAN+U (U = 2.4 eV on Ni and 2.5 eV on Fe)", "starting_structure": "a calculated one from the Materials Project"}, "values": {"electronic_permittivity": 4.77, "refractive_index": 2.18, "principal_refractive_indices": [2.133, 2.209, 2.209], "birefringence": 0.076, "reflectance_below_the_gap": 0.138, "electronic_polarisability_Å3_per_formula_unit": 19.8, "electronic_permittivity_tensor": [[4.88, 0, 0], [0, 4.88, 0], [0, 0, 4.55]], "born_charges_e": [{"site": "Mg", "mean": 2.28, "tensor": [[2.23, 0, 0], [0, 2.23, 0], [0, 0, 2.39]]}, {"site": "Ni", "mean": 1.78, "tensor": [[1.52, 0, 0], [0, 1.52, 0], [0, 0, 2.3]]}, {"site": "Fe1", "mean": 3.32, "tensor": [[3.3, 0, 0], [0, 3.3, 0], [0, 0, 3.37]]}, {"site": "Fe2", "mean": 3.54, "tensor": [[4.07, -0.38, -0.47], [-0.38, 3.64, 0.27], [-0.34, 0.2, 2.91]]}, {"site": "O1", "mean": -2.13, "tensor": [[-2.21, 0, 0], [0, -2.21, 0], [0, 0, -1.97]]}, {"site": "O2", "mean": -2.52, "tensor": [[-2.22, 0, 0], [0, -2.22, 0], [0, 0, -3.1]]}, {"site": "O3", "mean": -2.38, "tensor": [[-2.75, 0.29, 0.52], [0.29, -2.42, -0.3], [0.35, -0.2, -1.98]]}, {"site": "O4", "mean": -2.07, "tensor": [[-2.04, -0.17, 0.13], [-0.17, -2.24, -0.07], [0.05, -0.03, -1.93]]}]}, "ground_state": {"method": "r²SCAN+U", "program": "dft", "energy_above_hull_meV_per_atom": 32, "magnetic_order": "ferrimagnetic"}, "notes_on_the_results": {"notes": ["The remaining notes are on the crystal's structure and ground state.", "Another structure of this formula, one from the Materials Project in space group C2/m, lies 32 meV per atom below the crystal."]}, "run_times": {"this_property": ["HSE06 single point (14 atoms, 3×3×3 k-mesh, spin-polarised): 24 s on 16 vCPUs (Intel Xeon).", "HSE06 DFPT permittivity and Born charges with their ground state (14 atoms, 3×3×3 k-mesh, further k-points of its own for the field's response, spin-polarised): 4.4 min on 16 vCPUs (Intel Xeon).", "Together these used 77 vCPU-minutes."]}}